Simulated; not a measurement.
{"material": "amorphous SiO₂/largely crystalline HfO₂ with an oxide layer of 75% Y and 25% Sc", "family": "dipole layers between amorphous silica and largely crystalline hafnia", "design": {"dopant": "Y", "codopant": "Sc", "share": 25}, "added_cations_1e14_per_cm2": {"Sc": 1.81, "Y": 5.44}, "method": "Learned potentials made this structure. NEP89 quenched the two films, and PET-MAD relaxed them, and then, with every mass set to 25 u, melted the middle of the stack at 5000 K, held it at 3200 K for 4.5 ps, cooled it to 1400 K in 9 ps and then to 100 K, and relaxed it. r²SCAN at 500 eV (PAW, Γ point, dipole correction) then relaxed it for up to 12 steps, towards 0.12 eV/Å. Atoms tagged 0 stayed where the potentials put them, and those tagged 2 moved as one body. The undoped stacks' and crystalline oxides' values were calculated beforehand in the DFT code, with the same PAW files. A threshold shift is the vacuum step of a blank, which is the same stack with a layer of HfO₂, less this stack's.", "check_against_measurements": "This method missed its check: for six elements, differences between mean shifts were 0.32 V off, where 0.25 was allowed and predicting no change gives 0.44. That supports a large change's direction, and not its size. The other quantities are unchecked. Measured with Sc alone, in other stacks: −0.05 V for a whole film of its oxide, with fixed charge taken out (Adachi et al., ECS Transactions 11(4), 157, 2007). Measured with Y alone, in other stacks: −0.14 V for 0.1 nm of its oxide, and −0.22 V for 0.7 nm (Zheng et al., IEEE Transactions on Electron Devices, 2022).", "limits": "There is no silicon channel, gate metal or fixed charge, and the layer was put at the interface by hand. The potentials have no explicit long-range electrostatics. PET-MAD's energies favour large dipoles more than r²SCAN's do, so it probably exaggerates differences between layers. The slab's free faces can set its gap. The melt's height is fixed by an assumed volume for each oxide, which the added thickness mostly repeats.", "note": "This is one small glass. Its step scatters from glass to glass by 0.6 to 1.2 V, depending on the layer, so only the mean of many is a prediction. A state's shares are as the DFT code divides it among the atoms, and another division would give other shares.", "zero_of_the_shifts": "The blank only adds HfO₂ to HfO₂, which should shift nothing, yet its vacuum step lies 0.26 ± 0.05 V from that of the stack with no layer, for an unknown cause. So the zero of these shifts is unsure by about that much, and those from the blank were mostly more negative than the measured ones.", "threshold_shift_of_all_cells_V": {"mean": -0.371, "standard_error": 0.071, "cells": 128, "mean_from_the_stack_with_no_layer": -0.106}, "r2SCAN": {"vacuum_step_hafnia_less_silica_eV": -1.55, "slab_gap_eV": 3.839, "highest_filled_state_shares": {"O": 0.9, "Si": 0.0, "Hf": 0.01, "Sc": 0.03, "Y": 0.05}, "lowest_empty_state_shares": {"O": 0.41, "Si": 0.0, "Hf": 0.58, "Sc": 0.0, "Y": 0.01}, "threshold_shift_V": 0.534, "largest_force_left_eV_per_angstrom": 0.896, "dopants": {"Sc": {"effective_coordination_number": 4.41, "oxygen_bond_angstrom": 2.056, "share_of_its_oxygens_on_Si": 0.6, "share_of_its_oxygens_on_Hf": 0.3}, "Y": {"effective_coordination_number": 5.07, "oxygen_bond_angstrom": 2.243, "share_of_its_oxygens_on_Si": 0.54, "share_of_its_oxygens_on_Hf": 0.46}}, "Si_O_Si_bridges": 41, "oxygens_on_one_Si": 14, "O_O_bonds": 0}, "structure_from_the_learned_potentials": {"cell_angstrom": [10.5, 10.5, 29.0], "elements": "O Si O O O Si Si Si Si O O Si O O O O Si O O O O O O Si O Si O O O O O Si O O O O Si O O Si O O Si O Si Si O O O Si Si Si Si O Si Si O Si O O O Si Si O O O O O O O O O O Hf O O O Hf Hf Hf O O O Hf O O O O Hf Hf Hf Hf O Hf Hf O O O O O Hf Hf O O O Hf Hf Hf O O O O O O O Hf O O O O O O O Hf O O Hf Hf Hf O O Hf O O O O Hf O O O O O O Hf O Sc Y O Y Y O O Y O O Y Y O O O O Sc O O", "tags": "10011101111111000001100011010111011110101011100001010001110100000111000122221112212121111111212211222121222122221112111221121212211122112211221211111111111111111111", "positions_angstrom": [[3.27, 8.336, 11.064], [4.524, 10.298, 5.745], [1.972, 4.996, 6.291], [3.349, 0.045, 9.772], [2.156, 5.313, 10.783], [4.91, 3.502, 12.236], [3.104, 3.962, 6.861], [10.027, 7.618, 11.794], [4.676, 7.684, 10.587], [9.843, 6.683, 10.48], [9.216, 0.24, 16.182], [0.835, 0.444, 13.013], [4.678, 10.351, 12.089], [7.222, 5.085, 10.658], [4.598, 0.019, 7.383], [3.506, 0.895, 5.082], [0.924, 6.164, 6.756], [7.426, 4.479, 6.138], [9.435, 8.549, 8.455], [1.957, 3.478, 16.172], [5.443, 7.408, 12.035], [1.912, 10.171, 6.686], [0.801, 6.593, 8.325], [9.848, 1.529, 6.089], [1.063, 7.345, 12.362], [0.16, 0.033, 16.805], [3.828, 8.836, 5.521], [8.068, 0.55, 12.204], [4.62, 3.964, 6.194], [0.819, 4.942, 13.225], [5.569, 4.934, 12.845], [9.629, 7.01, 8.891], [3.237, 8.404, 8.039], [6.262, 2.606, 12.051], [5.099, 6.877, 14.651], [3.23, 6.094, 13.052], [3.343, 9.964, 11.326], [7.57, 10.186, 7.338], [8.627, 3.047, 13.146], [2.565, 8.672, 6.565], [10.362, 9.799, 13.728], [9.697, 3.078, 6.496], [7.459, 1.953, 12.91], [4.471, 6.253, 9.888], [4.825, 6.364, 13.152], [2.15, 1.126, 5.964], [9.974, 0.565, 7.402], [9.91, 5.659, 6.372], [6.497, 2.114, 6.725], [3.511, 4.938, 9.901], [7.138, 0.727, 6.154], [9.269, 0.152, 11.159], [8.919, 4.444, 6.844], [8.658, 4.427, 8.462], [4.135, 9.626, 8.668], [7.34, 5.126, 9.092], [5.29, 8.771, 9.52], [1.799, 5.825, 12.298], [6.092, 4.233, 8.34], [2.103, 10.257, 12.31], [2.488, 2.455, 6.86], [8.942, 10.105, 8.22], [6.124, 3.7, 6.797], [1.508, 7.546, 6.082], [8.492, 1.073, 5.31], [9.145, 7.123, 13.042], [8.766, 0.354, 9.652], [8.0, 6.622, 8.633], [3.309, 4.565, 8.326], [6.03, 0.002, 5.209], [0.724, 1.404, 5.232], [4.246, 3.779, 10.777], [3.593, 2.794, 22.1], [5.344, 3.911, 22.382], [0.097, 5.321, 21.9], [5.337, 5.282, 23.851], [8.496, 6.515, 19.448], [7.122, 0.266, 19.628], [7.039, 5.214, 19.824], [7.096, 1.328, 23.491], [7.094, 0.071, 21.909], [8.964, 1.356, 19.476], [1.842, 0.032, 23.863], [5.321, 2.762, 18.073], [7.091, 8.045, 22.092], [5.364, 9.409, 20.281], [5.39, 1.38, 19.823], [3.958, 0.497, 15.302], [5.274, 8.135, 18.652], [3.604, 0.358, 19.71], [10.411, 5.32, 19.759], [1.89, 2.982, 18.195], [3.582, 5.322, 21.9], [8.652, 2.798, 17.902], [8.847, 3.91, 22.385], [8.84, 5.284, 23.852], [1.86, 9.512, 20.179], [5.279, 4.057, 20.186], [8.849, 0.032, 23.861], [5.344, 0.032, 23.865], [5.341, 9.162, 22.392], [3.75, 5.425, 19.836], [3.59, 0.07, 21.908], [5.864, 6.833, 17.146], [0.096, 2.795, 22.102], [3.587, 6.573, 23.485], [1.844, 3.912, 22.388], [0.234, 0.379, 19.863], [0.095, 0.072, 21.904], [0.09, 8.046, 22.095], [5.347, 2.475, 23.911], [1.836, 7.725, 23.915], [8.768, 4.13, 20.309], [1.153, 9.502, 16.061], [9.032, 7.655, 16.464], [3.595, 1.325, 23.491], [7.122, 9.094, 18.334], [0.363, 7.029, 18.834], [10.485, 3.893, 18.371], [1.846, 2.474, 23.918], [5.342, 7.722, 23.913], [3.593, 4.274, 18.228], [3.816, 9.469, 18.211], [7.089, 6.575, 23.481], [1.806, 1.641, 19.924], [7.086, 5.321, 21.896], [7.166, 7.131, 15.633], [8.842, 9.163, 22.388], [0.096, 1.323, 23.492], [0.667, 1.36, 17.578], [9.136, 3.063, 16.106], [9.017, 8.159, 18.496], [7.098, 2.796, 22.098], [8.837, 7.724, 23.912], [7.096, 8.903, 14.67], [1.838, 4.533, 20.132], [1.84, 9.163, 22.388], [3.589, 8.045, 22.101], [3.897, 2.943, 13.316], [3.539, 1.703, 18.078], [1.84, 5.283, 23.862], [8.845, 2.475, 23.918], [8.904, 9.38, 20.246], [0.09, 6.576, 23.485], [1.181, 1.59, 14.082], [3.456, 2.317, 15.154], [8.006, 5.157, 12.646], [6.924, 1.164, 14.235], [5.266, 10.081, 14.074], [1.942, 8.275, 17.856], [5.517, 6.613, 19.977], [6.965, 1.518, 17.888], [0.166, 3.38, 14.692], [0.006, 1.036, 11.704], [3.507, 6.852, 18.43], [0.416, 7.757, 14.824], [3.846, 5.633, 16.366], [4.843, 3.43, 16.218], [7.675, 5.578, 14.716], [2.015, 6.901, 16.024], [9.663, 9.092, 11.274], [8.455, 10.29, 14.464], [10.484, 9.608, 18.212], [7.067, 4.089, 18.159]]}, "structure_after_r2SCAN": {"cell_angstrom": [10.5, 10.5, 29.0], "elements": "O Si O O O Si Si Si Si O O Si O O O O Si O O O O O O Si O Si O O O O O Si O O O O Si O O Si O O Si O Si Si O O O Si Si Si Si O Si Si O Si O O O Si Si O O O O O O O O O O Hf O O O Hf Hf Hf O O O Hf O O O O Hf Hf Hf Hf O Hf Hf O O O O O Hf Hf O O O Hf Hf Hf O O O O O O O Hf O O O O O O O Hf O O Hf Hf Hf O O Hf O O O O Hf O O O O O O Hf O Sc Y O Y Y O O Y O O Y Y O O O O Sc O O", "tags": "10011101111111000001100011010111011110101011100001010001110100000111000122221112212121111111212211222121222122221112111221121212211122112211221211111111111111111111", "positions_angstrom": [[3.27, 8.362, 11.056], [4.524, 10.298, 5.745], [1.972, 4.996, 6.291], [3.35, 0.063, 9.742], [2.19, 5.353, 10.778], [5.05, 3.39, 12.104], [3.104, 3.962, 6.861], [10.222, 7.903, 11.632], [4.665, 7.676, 10.582], [9.826, 6.795, 10.495], [9.345, 0.83, 15.544], [0.999, 0.716, 12.856], [4.879, 10.264, 11.893], [7.25, 5.169, 10.644], [4.598, 0.019, 7.383], [3.506, 0.895, 5.082], [0.924, 6.164, 6.756], [7.426, 4.479, 6.138], [9.435, 8.549, 8.455], [1.854, 3.934, 15.852], [5.384, 7.291, 12.024], [1.912, 10.171, 6.686], [0.801, 6.593, 8.325], [9.848, 1.529, 6.089], [1.184, 7.469, 12.259], [0.138, 0.463, 16.4], [3.828, 8.836, 5.521], [8.353, 0.71, 12.08], [4.62, 3.964, 6.194], [0.554, 5.118, 12.988], [5.489, 4.81, 12.825], [9.633, 7.014, 8.86], [3.237, 8.404, 8.039], [6.466, 2.629, 11.739], [5.102, 6.776, 14.643], [3.159, 5.956, 13.179], [3.446, 9.991, 11.287], [7.57, 10.186, 7.338], [8.802, 3.295, 12.874], [2.565, 8.672, 6.565], [10.455, 10.086, 13.437], [9.697, 3.078, 6.496], [7.69, 2.156, 12.671], [4.469, 6.254, 9.855], [4.818, 6.238, 13.135], [2.15, 1.126, 5.964], [9.974, 0.565, 7.402], [9.91, 5.659, 6.372], [6.497, 2.114, 6.725], [3.533, 4.932, 9.89], [7.138, 0.727, 6.154], [9.55, 0.342, 11.007], [8.919, 4.444, 6.844], [8.658, 4.427, 8.462], [4.135, 9.626, 8.668], [7.336, 5.138, 9.073], [5.288, 8.748, 9.503], [1.77, 5.898, 12.251], [6.092, 4.233, 8.34], [2.318, 10.488, 12.321], [2.488, 2.455, 6.86], [8.942, 10.105, 8.22], [6.124, 3.7, 6.797], [1.508, 7.546, 6.082], [8.492, 1.073, 5.31], [9.219, 7.698, 12.865], [8.788, 0.431, 9.604], [8.018, 6.621, 8.592], [3.309, 4.565, 8.326], [6.03, 0.002, 5.209], [0.724, 1.404, 5.232], [4.223, 3.735, 10.74], [3.459, 3.35, 21.652], [5.209, 4.467, 21.933], [-0.038, 5.877, 21.452], [5.202, 5.838, 23.402], [8.511, 7.161, 19.416], [7.006, 0.843, 19.247], [6.89, 5.941, 19.296], [6.962, 1.884, 23.043], [6.96, 0.627, 21.461], [8.868, 1.915, 19.144], [1.708, 0.588, 23.415], [5.187, 3.261, 17.705], [6.957, 8.601, 21.644], [5.267, 9.951, 19.855], [5.227, 1.912, 19.421], [3.916, 0.675, 15.313], [5.239, 8.678, 18.27], [3.468, 0.847, 19.282], [10.287, 5.87, 19.352], [1.756, 3.447, 17.949], [3.448, 5.878, 21.452], [8.472, 3.448, 17.728], [8.713, 4.466, 21.936], [8.706, 5.84, 23.403], [1.714, 9.984, 19.725], [5.178, 4.661, 19.756], [8.715, 0.588, 23.413], [5.21, 0.588, 23.416], [5.207, 9.718, 21.943], [3.653, 5.962, 19.386], [3.456, 0.626, 21.459], [6.602, 7.352, 17.308], [-0.038, 3.351, 21.654], [3.453, 7.129, 23.037], [1.71, 4.468, 21.94], [0.077, 0.828, 19.404], [-0.039, 0.628, 21.455], [-0.044, 8.602, 21.647], [5.213, 3.031, 23.463], [1.702, 8.281, 23.467], [8.573, 4.66, 19.767], [1.154, 9.885, 15.763], [8.944, 8.268, 15.968], [3.461, 1.881, 23.043], [7.008, 9.792, 17.916], [0.224, 7.498, 18.327], [10.411, 4.404, 18.006], [1.712, 3.03, 23.47], [5.207, 8.278, 23.465], [3.442, 4.695, 17.867], [3.707, 9.916, 17.86], [6.954, 7.131, 23.032], [1.653, 2.13, 19.577], [6.952, 5.877, 21.448], [7.093, 7.402, 15.315], [8.708, 9.719, 21.939], [-0.038, 1.88, 23.043], [0.647, 1.769, 17.217], [8.936, 3.638, 15.916], [8.765, 8.635, 18.071], [6.964, 3.352, 21.649], [8.703, 8.281, 23.464], [6.808, 9.167, 14.437], [1.735, 5.061, 19.725], [1.705, 9.719, 21.94], [3.455, 8.602, 21.653], [4.276, 2.433, 13.172], [3.383, 2.164, 17.687], [1.706, 5.839, 23.414], [8.711, 3.031, 23.47], [8.778, 9.918, 19.81], [-0.045, 7.133, 23.037], [1.285, 1.883, 13.931], [3.26, 2.404, 15.01], [8.482, 5.478, 12.36], [7.158, 1.436, 14.025], [5.267, 10.75, 13.871], [1.886, 8.679, 17.485], [5.316, 7.232, 19.68], [6.883, 2.095, 17.57], [-0.011, 3.56, 14.554], [0.257, 1.309, 11.485], [3.614, 7.274, 17.803], [0.296, 8.102, 14.586], [3.334, 5.713, 15.865], [4.661, 3.706, 15.838], [7.787, 5.962, 14.314], [1.768, 7.196, 15.747], [10.168, 9.346, 10.968], [8.443, 10.308, 14.132], [10.234, 10.07, 17.761], [6.829, 4.673, 17.736]]}, "run_times": ["melt and quench of 2 cells with the learned potential PET-MAD, 64 runs (164 atoms): 2,374 to 6,176 s each on 4 vCPUs (AMD EPYC, Intel Xeon).", "r²SCAN relaxation, 128 runs (164 atoms): 116 to 1,543 s each on 16 vCPUs (AMD EPYC, Intel Xeon).", "HSE06 single point, 4 runs (164 atoms): 417 to 856 s each on 16 vCPUs (AMD EPYC, Intel Xeon)."]}